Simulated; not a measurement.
{"formula": "Mn2AuI8", "space_group": "C2/m", "property": "Mössbauer parameters", "of": {"nucleus": "197Au"}, "method": {"name": "r²SCAN+rVV10", "program": "dft", "known_error": "Those of linear gold(I) were 11 to 38% too small, and those of square-planar gold(III) up to 1.9 mm/s off, most of all where the measured one is near zero. These runs use the DFT code's usual PAW data, as the ground state did."}, "notes": ["The hyperfine field rests on the calculated magnetic order, leaves out its orbital and dipolar parts, which can be as large, and isn't given as a value. It has hardly been tested at this nucleus, and may be several times off.", "Spin–orbit coupling is left out, which can move the gradients at and beside Au and I. In our tests it moved some heavy elements' by next to nothing, and Bi's in Bi₂Se₃ by over half.", "The gradients are those of the magnetic state, whose order, uneven filling of the orbitals or slight distortion can give a site a gradient or an asymmetry that the structure's symmetry forbids.", "The remaining notes are on the crystal's structure and ground state.", "r²SCAN+U+rVV10 can choose the wrong magnetic order, or give one to a crystal that really has none."], "caution": "The crystal's structure or ground state is in some doubt; see the notes after the results.", "values": {"sites": {"Au": {"isomer_shift_mm_per_s": null, "quadrupole_splitting_mm_per_s": 1.24, "Vzz_1e21_V_per_m2": 11.6, "asymmetry": 0.11, "Vzz_axis": "at 88° to its shortest bond (to I)", "contact_hyperfine_field_T": null}}}, "structure": {"cell": {"a": 12.58, "b": 7.878, "c": 11.341, "beta": 130.8}, "sites": [["Mn", "4i", 0.0837, 0, 0.3938], ["Au", "2a", 0, 0, 0], ["I", "4i", 0.1819, 0, 0.6923], ["I", "4i", 0.3482, 0, 0.4884], ["I", "8j", -0.021, 0.239, 0.1489]], "relaxed_in": "r²SCAN+U+rVV10 (U = 1.7 eV on Mn)", "starting_structure": "a calculated one from the Alexandria database"}, "ground_state": {"method": "r²SCAN+U+rVV10", "program": "dft", "energy_above_hull_meV_per_atom": 115, "magnetic_order": "ferromagnetic", "kind_of_order_is_decided_in_this_method": false}, "notes_on_the_results": {"notes": ["The parameters are for atoms at rest. Velocities are for the γ ray of 77.3 keV. They are calculated without the U, on the structure and in the magnetic order that r²SCAN+U+rVV10 gave. The splitting has the sign of eQVzz, for the ground level's tabulated quadrupole moment Q of +547 mb (Stone, IAEA, INDC(NDS)-0833, 2021).", "At Au the isomer shift comes out as +0.76 mm/s.", "At Au the calculation gives a contact hyperfine field of +13.6 T, counted as positive along the crystal's net spin moment.", "By Löwdin's projections in the DFT code, Au's d orbitals hold 9.53 electrons, and dxy + dx²−y² − (dxz + dyz)/2 − dz² is −0.37, with z along the axis of Vzz. These counts move charge from anions to cations, so they compare only between sites with like neighbours, and to about 0.03 electron. A positive imbalance makes Vzz more positive, but uneven p orbitals, which aren't counted, often outweigh it.", "The isomer shift is against a source in Pt, from the density at the nucleus by a straight line that is fitted to the measured shifts of 12 sites. It misses those by nearly a fifth of their range, so the shift isn't given as a value.", "The remaining notes are on the crystal's structure and ground state.", "The crystal's relaxation moved far from the starting structure.", "The magnetic order is undecided, since the lowest states are too close to rank with confidence.", "The electrons with a U may settle in several states, and this is the lowest that a search found in this cell.", "The crystal comes out as a metal with its U, which suits insulators: a U favours moments, and an order of charges or orbitals that would open a gap can be missed."]}, "run_times": {"this_property": ["r²SCAN+rVV10 single point with electric field gradients (11 atoms, 486 k-points, spin-polarised): 2.5 min on 16 vCPUs (Intel Xeon).", "r²SCAN+rVV10 single point with electric field gradients on a coarser k-mesh as a check (11 atoms, 216 k-points, spin-polarised): 35 s on 16 vCPUs (Intel Xeon).", "r²SCAN+rVV10 single point (11 atoms, 3×3×3 k-mesh, spin-polarised): 2.0 min on 4 vCPUs (Intel Xeon).", "r²SCAN+rVV10 single point, 2 runs (11 atoms, 216 k-points, spin-polarised): 1.7 to 3.6 min each on 16 vCPUs (Intel Xeon).", "Together these used 2.4 vCPU-hours."]}}